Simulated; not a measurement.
{"formula": "Cs2Cu3InF12", "space_group": "C2/m", "property": "relaxed structure and formation energy", "method": {"name": "r²SCAN", "program": "dft", "known_error": "On oxides and halides in our tests, it missed measured formation enthalpies by 0.07 eV per atom and volumes by 1% on average. Its competing phases and elements may have used any of our builds. Put on one zero, their energies agreed within 0.13 meV per atom in nine of ten, but about one magnetic run in fifty ended in another state."}, "notes": ["A learned potential took the relaxation's first steps, and DFT finished it. No distortion of lower symmetry was looked for, except any that an order of spins or orbitals brings, so the crystal may be unstable against one.", "The hull is built from a list of measured and predicted phases of these elements, in the same method. Most of those were relaxed by a learned potential and then loosely by DFT, which in a few left the potential's cell as it was.", "In our tests the cohesive energies of 22 transition metals missed by 0.4 eV per atom on average, and a compound carries its elements' errors in proportion.", "A label such as Cu1 counts that element's sites, in the structure's order.", "The formation energy is relative to bcc Cs, fcc Cu, tetragonal In and F₂ molecules.", "Without a U, r²SCAN can turn an insulating oxide or halide with moments into a metal.", "r²SCAN can give a metal moments that are too large, or that the real one lacks, and can choose the wrong order."], "caution": "Some of these results are doubtful; see the notes after them.", "values": {"formation_energy_eV_per_atom": -2.36, "energy_above_hull_meV_per_atom": 0, "cohesive_energy_eV_per_atom": 3.8, "band_gap_eV": 0.0, "states_at_fermi_level_per_eV_per_atom": 0.08, "unenhanced_sommerfeld_coefficient_mJ_per_K2_per_mol_of_atoms": 0.2, "density_g_per_cm3": 4.67, "volume_Å3_per_atom": 15.8, "magnetic_order": "antiferromagnetic", "kind_of_order_is_decided_in_this_method": true, "net_moment_μB_per_formula_unit": 0.0, "dimensions_of_bonding": 3, "is_polar": false, "nearest_neighbours_Å": {"Cu–F": 1.9, "In–F": 2.04, "Cs–F": 3.03}, "neighbours": {"Cs": "11 F at 3.03 to 3.53 Å [4 more F at 3.69 to 3.77 Å]", "Cu1": "6 F (4 at 1.91 and 2 at 2.21 Å) [CuF₆ octahedron, uneven bonds, angles 87 to 93°]", "Cu2": "6 F (2 at 1.90, 2 at 1.95 and 2 at 1.96 Å) [CuF₆ octahedron, angles 87 to 93°]", "In": "6 F (2 at 2.04 and 4 at 2.11 Å) [InF₆ octahedron, angles 83 to 97°]", "F1": "1 In at 2.04 Å, 1 Cu at 2.21 Å (In–F–Cu 126°) and 1 Cs at 3.03 Å", "F2": "2 Cu at 1.95 Å (142° apart) and 2 Cs at 3.07 and 3.48 Å", "F3": "2 Cu at 1.90 and 1.91 Å (143° apart) and 1 Cs at 3.25 Å", "F4": "1 Cu at 1.96 Å, 1 In at 2.11 Å (Cu–F–In 134°) and 2 Cs at 3.31 and 3.48 Å"}, "shortest_distances_of_other_pairs_Å": {"Cu–Cu": 3.6, "Cu–In": 3.74}, "lowest_mixture_of_other_formulas": [{"formula": "CsCu2F6", "space_group": "I4_1/amd", "share_of_atoms": 0.5, "formation_energy_eV_per_atom": -2.14, "structure_is_from": "the Materials Project"}, {"formula": "Cs2In3F11", "space_group": "Cmcm", "share_of_atoms": 0.296, "formation_energy_eV_per_atom": -2.922, "structure_is_by_analogy": true}, {"formula": "CsCu2F5", "space_group": "P2_1/c", "share_of_atoms": 0.148, "formation_energy_eV_per_atom": -2.166}, {"formula": "CuF2", "space_group": "P2_1/c", "share_of_atoms": 0.056, "formation_energy_eV_per_atom": -1.833, "structure_is_from": "the Materials Project"}], "energy_above_that_mixture_meV_per_atom": -2}, "structure": {"cell": {"a": 12.376, "b": 7.368, "c": 7.582, "beta": 124.62}, "sites": [["Cs", "4i", 0.3902, 0, 0.6593], ["Cu", "2a", 0, 0, 0], ["Cu", "4e", 0.25, 0.25, 0], ["In", "2c", 0, 0, 0.5], ["F", "4i", 0.0939, 0, 0.3501], ["F", "4i", 0.3095, 0, 0.0299], ["F", "8j", 0.119, 0.1881, 0.0458], ["F", "8j", 0.1251, 0.2144, 0.6907]], "relaxed_in": "r²SCAN", "before_relaxation": {"source": "a calculated one from the Alexandria database", "space_group": "R-3m", "cell": {"a": 7.41, "c": 18.671}, "sites": [["Cs", "6c", 0, 0, 0.3855], ["Cu", "9d", 0.5, 0, 0.5], ["In", "3a", 0, 0, 0], ["F", "18h", 0.1286, 0.8714, 0.18], ["F", "18h", 0.1404, 0.8596, 0.9409]]}}, "notes_on_the_results": {"notes": ["The states at the Fermi level are averaged over about 0.1 eV. Its bands overlap so little that this average may be what gives it most of them, so they and the Sommerfeld coefficient are only rough.", "The crystal's relaxation began in space group R-3m with 18 atoms in the primitive cell, and didn't keep that symmetry.", "Through its 6 F, each Cu shares corners with 4 Cu (Cu–F–Cu 142 to 143°) and 2 In. Through its 6 F, In shares corners with 6 Cu. That count leaves out Cs.", "No other structure of this formula was found to lie lower.", "Against the structure on which the magnetic orders were first compared, the lowest one's relaxation strains the crystal by up to 2.4% and shifts atoms by up to 0.19 Å.", "Any gap is under 0.05 eV, as the valence and conduction bands touch or nearly do. They are at most 0.01 eV apart."]}, "run_times": {"relaxation_and_ground_state": ["The learned potential PET-MAD, first guess at the structure, which DFT may not use (18 atoms): 14 s on 4 vCPUs (AMD EPYC).", "r²SCAN single point, 3 runs (18 atoms): from 18 s (100 k-points, light settings) to 31 s (100 k-points, spin-polarised, light settings) on 4 vCPUs (Intel Xeon), summing to 73 s.", "r²SCAN single point, 11 runs (spin-polarised): from 13 s (18 atoms, 128 k-points, light settings) to 45 s (36 atoms, 50 k-points, light settings) on 16 vCPUs, summing to 5.4 min.", "r²SCAN relaxation, 4 runs (spin-polarised): from 20 s (18 atoms, 162 k-points, 7 steps) to 6.1 min (36 atoms, 72 k-points, 9 steps) on 16 vCPUs (Intel Xeon), summing to 13 min.", "r²SCAN single point with band energies, 3 runs (36 atoms, 75 k-points, spin-polarised): from 25 s (bands at 16 k-points) to 2.1 min (bands at 74 k-points) on 16 vCPUs, summing to 3.7 min.", "Together these used 6.0 vCPU-hours."]}}